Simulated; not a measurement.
{"formula": "SrGeTeO6", "space_group": "P312", "property": "point defect", "of": {"defect": "Al on Ge's site"}, "method": {"name": "DD-RSH-CAM supercell at one k-point, with the atoms held where r²SCAN left them after a search in PBEsol, and corrected for its size", "program": "VASP 6.6.1, with our DFT code for the band gap and the permittivities, and pydefect 0.10.1 for the correction", "known_error": "Four deep acceptors' levels were 0.4 to 1.2 eV deeper than measured."}, "notes": ["Charges from +3 to −1 were calculated, in a supercell of 72 atoms whose images lie 10.2 Å apart. There, at one mean-value k-point, away from Γ, VASP relaxed 16 defect structures with PBEsol, and then, with r²SCAN, the best at each charge that the defect held. A relaxation stops, often at its first step in the second functional, once it is predicted to gain under 4 meV more in the first or 8 meV in the second, and that gain is counted. One that runs out of steps may have up to 50 meV left. The size correction (after Kumagai and Oba) uses a static permittivity of 6.9 to 10.1 by axis.", "VASP then ran DD-RSH-CAM on three of the defect's structures and on the perfect cell, with the atoms held. Those are the states that were stable in r²SCAN or might become so, and the hybrid hasn't tested any other charge. The valence-band top is the perfect cell's highest level, moved by r²SCAN's step from its k-point to the true top, and the gap of 7.2 eV is DD-RSH-CAM's by our DFT code. These values leave out spin–orbit coupling, which hardly changes the ground state's gap. DD-RSH-CAM's share of exact exchange falls from 100% at short range to 31% at long range, which is the inverse of the crystal's electronic permittivity, and is half way between at 0.3 Å.", "Only the nearest neighbours are listed, so longer bonds may be left out.", "In our tests on nine oxides of Zn, Cd or main-group metals, DD-RSH-CAM's gap was always wider than the measured one, by 0.7 eV on average. So this gap may be too wide, and levels may lie nearer one edge or both than is given.", "The remaining notes are on the crystal's structure and ground state.", "The gap in r²SCAN is typically 20 to 30% too narrow, by our tests."], "caution": "Some of these results are doubtful; see the notes after them.", "values": {"host_band_gap_eV": 7.18, "stable_charges": [0, -1], "further_charges_may_be_stable": true, "transition_levels": [{"charges": "0/-1", "above_valence_band_eV": 2.83, "below_conduction_band_eV": 4.35}]}, "structure": {"cell": {"a": 5.079, "c": 5.442}, "sites": [["Sr", "1a", 0, 0, 0], ["Ge", "1d", "1/3", "2/3", 0.5], ["Te", "1f", "2/3", "1/3", 0.5], ["O", "6l", 0.004, 0.3823, 0.6977]], "relaxed_in": "r²SCAN", "starting_structure": "a measured one from the Crystallography Open Database"}, "ground_state": {"method": "r²SCAN", "program": "our DFT code", "energy_above_hull_meV_per_atom": 0, "magnetic_order": "none"}, "notes_on_the_results": {"notes": ["As the Fermi level rises through the gap, the defect's charge goes from 0 to −1. (0/−1) lies 2.83 eV above the valence-band top and 4.35 eV below the conduction-band bottom. No positive state was found to be stable in the gap (but no starting structure put a second hole into the first one's distortion).", "Counting from the valence-band top, the study from r²SCAN's energies, in HSE06's gap of 5.1 eV, has (0/−1) at 1.89 eV. That puts (0/−1) 3.23 eV below HSE06's conduction-band bottom. That study's energy at a charge of 0 isn't plain r²SCAN's, whose self-interaction tends to spread a carrier. The trapped hole's energy is taken from its orbital, as calculated in the same structure without that carrier.", "At a charge of −1, it has 6 O at 1.91 Å, where Ge had 6 O at 1.90 Å. At a charge of 0, with one unpaired electron and 90% of the atoms' spin on two O, it has 6 O at 1.86 to 1.94 Å, where Ge had 6 O at 1.90 Å.", "At a charge of 0, DD-RSH-CAM leaves a force of 0.8 eV/Å, net of any in the perfect cell, on an atom, so that state might gain up to some tenths of an eV by relaxing. With self-interaction taken out, the study in r²SCAN traps a hole 1.89 eV from the valence-band top, at a charge of 0. Methods can differ by half an eV or more on such a carrier, even on one structure."]}, "run_times": {"this_property": ["Our DFT code, r²SCAN DFPT permittivity and Born charges with their ground state (9 atoms, 81 k-points, further k-points of its own for the field's response): 16 s on 4 vCPUs (AMD EPYC).", "Our DFT code, RPA@r²SCAN dielectric matrix at one q-point with its ground state (9 atoms, 2×2×2 k-mesh, 1,091 empty bands, 150 eV screening cutoff): 17 s on 16 vCPUs (AMD EPYC).", "Our DFT code, DD-RSH-CAM single point (9 atoms, 4×4×4 k-mesh): 19 s on 16 vCPUs (AMD EPYC).", "Our DFT code, DD-RSH-CAM's screened stand-in single point with band energies (9 atoms, 4×4×4 k-mesh, bands at 1 k-point): 30 s on 16 vCPUs (AMD EPYC).", "Our DFT code, r²SCAN single point (9 atoms, 81 k-points): 11 s on 4 vCPUs (AMD EPYC).", "Our DFT code, HSE06 single point with band energies (9 atoms, 4×4×4 k-mesh, bands at 1 k-point): 19 s on 16 vCPUs (AMD EPYC).", "Our DFT code, r²SCAN single point with band energies (9 atoms, 6×6×6 k-mesh, bands at 4 k-points): 11 s on 4 vCPUs (AMD EPYC).", "Our DFT code, r²SCAN DFPT Γ-point phonons, permittivity and Born charges with their ground state (9 atoms, 81 k-points, further k-points of its own for the field's response): 14 s on 16 vCPUs (AMD EPYC).", "pydefect, finite-size charge corrections, 25 runs: 1 to 4 s each on 4 vCPUs, summing to 57 s.", "Its runs, timed or not, include those on the perfect crystal, and the semilocal search for the defect's structures."]}}